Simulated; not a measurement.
{"property": "XPS core-level shifts at a defect", "host": "zinc-blende InP", "formula": "InP", "space_group": "F-43m", "defect": "Cd on a site of In", "symbol": "Cd_In(-1)", "charge": -1, "series": ["Core-level shifts of the host's atoms around a guest on a site of In in zinc-blende InP"], "method": "Every value is calculated by DFT, and not measured, in the plane-wave PAW program VASP 6.6.1. The cell has 216 sites, on a lattice from r²SCAN in our DFT code, with one mean-value k-point, a cutoff of 320 eV and the PAW files Cd, In and P_GW. The In that gets a hole has In_d instead, whose d shell is in the valence, both with the hole and without, but not in the relaxation or the table of atoms. The start is the lowest state of this charge in an earlier search of many sites, shapes and spins, in r²SCAN and HSE06. Its relaxation is in the meta-GGA r²SCAN, as a closed shell. That state's bonds, charges and core levels are used to choose at most three atoms, within 5.5 Å of the defect. On that structure, r²SCAN, the screened hybrid HSE06 and the GGA PBEsol give each one's binding energy as the difference of two total energies (ΔSCF), without and with a whole core hole. Its electron leaves the cell, the valence electrons relax, and the atoms and the other core electrons are held. The hole has no spin, and there is no spin–orbit coupling. Such an energy holds a constant of the PAW file, so only its shift is given, from a reference in the same supercell. Our own code aligns each cell with the perfect one by its far atoms' core levels, and takes out the potential of a charged defect's images, as Kumagai and Oba's point charges (Phys. Rev. B 89, 195205) in the crystal's calculated static permittivity. Bader charges are from critic2, with the smooth valence density summed in the whole density's basins, so they can differ from all-electron ones. The warm-ups start from neutral atoms' density, which in a charged cell draws a harmless warning from VASP's mixer (BRMIX).", "definitions": "A positive shift is to a higher binding energy. It's that between two peaks of one sample, with one Fermi level, in the limit of few defects. A defect that moves the Fermi level also moves all the peaks together, which isn't counted. A charged defect's own potential is counted, with no screening by free carriers or by a nearby defect of the other sign. The initial-state part is from the Kohn–Sham core level in the ground state, and the screening part is the rest, which is negative where the electrons screen the hole better than at the reference. The final state is the one that an SCF with a closed shell reached, and there are no satellites, widths or intensities. Few atoms lie beside a dilute defect, so a shift doesn't show that its peak could be seen. A small v is a vacancy.", "lab_check": "This method missed its lab check, whose mark was a mean miss of 25%. On 36 shifts of a host's atom with one or two known bonds changed, r²SCAN's mean miss was 0.63 eV, or 56% of the measured shifts' mean size (59% in HSE06 and 52% in PBEsol). Of the 34 that were measured at 0.3 eV or more, it gave 33 the right sign and 1 almost no shift, but it gave the smaller shift of Si–H in silicon the wrong sign. All are lines of O, C, Si, Ge or As, so no metal's line was checked, and none was measured at a lone defect in a bulk crystal. They are of the same bond at a surface, at an interface or in a film, where its strain, screening and charge differ. Our shift was too large in 13 of the 14 where our defect was charged (mostly O–H), and too small in 15 of the 22 where it was neutral. On 6 shifts between two forms of a guest, mostly in heavily doped or implanted samples, r²SCAN's mean miss was 2.55 eV (89%), with every sign right. Most of that miss is from two shifts in SiO₂ between forms of opposite charge, which it made about 2.5 times too large.", "known_error": "In our tests in r²SCAN, a cell about twice as large moved 35 shifts at 16 charged defects by a mean 0.02 eV (1.5% of their mean size) and at most 0.08, and 12 shifts at 6 neutral ones by a mean 0.04 eV (6%) and at most 0.15, at a deep defect in silicon. A cutoff of 600 eV with harder PAW files for the light elements moved 20 shifts by a mean 0.01 eV (0.7%). Like atoms' core levels in the perfect cells differ by up to 0.04 eV, and mostly by under 0.01, so a shift of under 0.1 eV means little. Searching 61 defects again, with three times the random moves, found a lower state at 7 of their 183 stable charges (4%).", "notes": ["Cd's own line isn't given, as this defect is the reference for Cd's other forms in this crystal.", "With one k-point, atoms that should be alike beside a deep defect in silicon can differ in their places and shifts, and the most shifted of them is the one given. This host's narrow gap probably gives it the same error.", "In our tests on a few gas molecules, the frozen core of this PAW file for P made P 2p shifts about 8% larger than all-electron ΔSCF's in PySCF."], "lines": [{"line": "P 2p", "atom": "P3", "which": "the P whose bonds the defect changes most, or one of several such, which is on or near a site of its own, 2.5 Å from the nearest part of the defect", "neighbours_in_r²SCAN": "3 In at 2.53 Å and 1 Cd at 2.55 Å", "Bader_charge_in_r²SCAN_e": -0.81, "against": "the line of P in the perfect crystal", "shift_eV": {"r²SCAN": -0.5, "HSE06": -0.53, "PBEsol": -0.46}, "agreement_between_methods": "The three methods agree on the sign. They span 0.07 eV, or 14% of their mean size.", "parts_in_r²SCAN_eV": {"initial_state": -0.52, "screening": 0.02}, "alignment_and_images_included_in_r²SCAN_eV": -0.19, "reference_sites_in_r²SCAN": [{"neighbours": "4 In at 2.56 Å", "Bader_charge_e": -0.82}]}, {"line": "In 3d", "atom": "In13", "which": "of the In at and around the defect, the one with the largest initial-state shift, which is on or near a site of its own, 4.2 Å from the nearest part of the defect", "neighbours_in_r²SCAN": "4 P at 2.53 to 2.57 Å", "Bader_charge_in_r²SCAN_e": 0.82, "against": "the line of In in the perfect crystal", "shift_eV": {"r²SCAN": -0.29, "HSE06": -0.3, "PBEsol": -0.28}, "agreement_between_methods": "The three methods agree on the sign. They span 0.02 eV, or 7% of their mean size.", "parts_in_r²SCAN_eV": {"initial_state": -0.29, "screening": 0.0}, "alignment_and_images_included_in_r²SCAN_eV": -0.18, "reference_sites_in_r²SCAN": [{"neighbours": "4 P at 2.56 Å", "Bader_charge_e": 0.82}]}], "structure_in_r²SCAN": {"shape": "One Cd lies on a 4-fold site of In, with 4 P at 2.55 Å.", "largest_force_eV_per_Å": 0.02, "triplet_above_the_closed_shell_at_this_structure_and_k_point_eV": 1.67, "nearest_and_most_shifted_atoms": {"columns": "atom, x, y and z (Å from the defect's middle), Bader charge (e), and initial-state shift (eV; In 3d and P 2p) from its own site in the perfect crystal, or for one of the defect's own atoms from its reference. The initial-state shifts of In are rough here, with the d shell frozen, which has moved them by up to 0.6 eV, or more than their size", "rows": ["Cd1 0.000 0.000 0.000 +0.60 –", "P2 -1.471 1.471 -1.471 -0.81 -0.52", "P3 -1.472 -1.470 1.470 -0.81 -0.52", "P4 1.470 1.472 1.470 -0.81 -0.52", "P5 1.470 -1.470 -1.472 -0.81 -0.52", "In6 2.940 0.028 2.940 +0.82 -0.29", "In7 2.940 -2.940 -0.028 +0.82 -0.29", "In8 -0.028 -2.940 2.940 +0.82 -0.29", "In9 -0.027 2.940 -2.940 +0.82 -0.30", "In10 -2.940 0.027 -2.940 +0.82 -0.30", "In11 -2.940 2.940 -0.027 +0.82 -0.30", "In12 -2.941 -2.940 0.027 +0.82 -0.30", "In13 2.940 -0.027 -2.941 +0.82 -0.30", "In14 -2.941 -0.027 2.940 +0.82 -0.30", "In15 0.027 -2.940 -2.941 +0.82 -0.30", "In16 2.940 2.941 0.027 +0.82 -0.30"]}, "primitive_cell_Å": ["2.9534 -2.9534 0.0000", "-2.9534 0.0000 -2.9533", "2.9534 2.9534 0.0000"], "supercell_matrix": [[-3, -6, -3], [-3, 0, 3], [-3, 0, -3]], "nearest_image_Å": 17.7}, "run_times": ["r²SCAN relaxation in VASP, with core levels and a triplet's single point (216 atoms): 994 s on 16 vCPUs (AMD EPYC).", "r²SCAN relaxation of the perfect cell in VASP, with core levels (216 atoms): 286 s on 16 vCPUs (Intel Xeon).", "r²SCAN single point in VASP, and its Bader charges in critic2, 2 runs (216 atoms): 283 to 446 s each on 16 vCPUs (AMD EPYC, Intel Xeon).", "r²SCAN single points without a core hole and with each, in VASP, from a semilocal warm-up, 4 runs (216 atoms): 763 to 1,050 s each on 16 vCPUs (AMD EPYC, Intel Xeon).", "HSE06 single point without a core hole, in VASP, from a semilocal warm-up, 4 runs (216 atoms): 1,600 to 2,700 s each on 16 vCPUs (AMD EPYC, Intel Xeon).", "HSE06 single point with a core hole, in VASP, from a semilocal warm-up, 4 runs (216 atoms): 1,405 to 2,738 s each on 16 vCPUs (AMD EPYC, Intel Xeon).", "PBEsol single points without a core hole and with each, in VASP, from a semilocal warm-up, 4 runs (216 atoms): 291 to 674 s each on 16 vCPUs (AMD EPYC, Intel Xeon).", "PBEsol single point without a core hole, in VASP, from a semilocal warm-up (216 atoms): 126 s on 16 vCPUs (Intel Xeon)."]}